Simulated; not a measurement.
{"formula": "Cu3ZrS4", "space_group": "Amm2", "property": "relaxed structure and formation energy", "method": {"name": "r²SCAN", "program": "dft", "known_error": "On compounds other than oxides and halides in our tests, it missed measured formation enthalpies by 0.06 eV per atom and volumes by 1.6% on average. Its competing phases and elements may have used any of our builds. Put on one zero, their energies agreed within 0.13 meV per atom in nine of ten, but about one magnetic run in fifty ended in another state."}, "notes": ["A learned potential took the relaxation's first steps, and DFT finished it. No distortion of lower symmetry was looked for, except any that an order of spins or orbitals brings, so the crystal may be unstable against one.", "The hull is built from a list of measured and predicted phases of these elements, in the same method. Most of those were relaxed by a learned potential and then loosely by DFT, which in a few left the potential's cell as it was.", "In our tests the cohesive energies of 22 transition metals missed by 0.4 eV per atom on average, and a compound carries its elements' errors in proportion.", "The states at the Fermi level are averaged over about 0.1 eV.", "A label such as Cu1 counts that element's sites, in the structure's order.", "The formation energy is relative to fcc Cu, ω-Zr (lower in r²SCAN than its usual form) and orthorhombic S₈.", "Our list of phases has no other structure of this formula, so none was compared."], "structure": {"cell": {"a": 3.75, "b": 8.429, "c": 9.122}, "sites": [["Cu", "2a", 0, 0, 0], ["Cu", "4e", 0.5, 0.2118, 0.2961], ["Zr", "2a", 0, 0, 0.6533], ["S", "2b", 0.5, 0, 0.4588], ["S", "2b", 0.5, 0, 0.8622], ["S", "4d", 0, 0.2029, 0.1612]], "relaxed_in": "r²SCAN", "before_relaxation": {"source": "a calculated one from the Alexandria database", "space_group": "Amm2", "cell": {"a": 3.772, "b": 8.454, "c": 9.205}, "sites": [["Cu", "2a", 0, 0, 0], ["Cu", "4e", 0.5, 0.2124, 0.2971], ["Zr", "2a", 0, 0, 0.656], ["S", "2b", 0.5, 0, 0.4612], ["S", "2b", 0.5, 0, 0.8639], ["S", "4d", 0, 0.2023, 0.1625]]}}, "values": {"formation_energy_eV_per_atom": -0.813, "energy_above_hull_meV_per_atom": 35, "cohesive_energy_eV_per_atom": 4.46, "band_gap_eV": 0.0, "states_at_fermi_level_per_eV_per_atom": 0.52, "unenhanced_sommerfeld_coefficient_mJ_per_K2_per_mol_of_atoms": 1.21, "density_g_per_cm3": 4.72, "volume_Å3_per_atom": 18.02, "magnetic_order": "none", "dimensions_of_bonding": 3, "is_polar": true, "nearest_neighbours_Å": {"Cu–S": 2.24, "Zr–S": 2.51}, "neighbours": {"Cu1": "4 S at 2.26 Å and 1 Zr at 3.16 Å [CuS₄ tetrahedron, angles 99 to 112°]", "Cu2": "4 S (2 at 2.24, 1 at 2.32 and 1 at 2.50 Å) and 2 Zr at 3.33 Å [CuS₄ tetrahedron, uneven bonds, angles 99 to 126°]", "Zr": "6 S (2 at 2.51, 2 at 2.58 and 2 at 2.67 Å), 5 Cu (1 at 3.16 and 4 at 3.33 Å) and 2 Zr at 3.75 Å [ZrS₆ octahedron]", "S1": "2 Cu at 2.32 Å (100° apart) and 2 Zr at 2.58 Å", "S2": "4 Cu (2 at 2.26 and 2 at 2.50 Å) and 2 Zr at 2.67 Å", "S3": "3 Cu (2 at 2.24 and 1 at 2.26 Å) and 1 Zr at 2.51 Å"}, "shortest_distances_of_other_pairs_Å": {"Cu–Cu": 3.57}, "lowest_mixture_of_other_formulas": [{"formula": "Cu2ZrS3", "space_group": "C2/m", "share_of_atoms": 0.75, "formation_energy_eV_per_atom": -1.032, "structure_is_by_analogy": true}, {"formula": "CuS", "space_group": "R-3m", "share_of_atoms": 0.25, "formation_energy_eV_per_atom": -0.293, "structure_is_from": "our own calculations"}], "energy_above_that_mixture_meV_per_atom": 35}, "notes_on_the_results": {"notes": ["Through its 4 S, Cu1 shares an edge with 1 Zr, and corners with 10 Cu (Cu–S–Cu 98 to 113°) and 4 Zr. Through its 4 S, Cu2 shares edges with 2 Zr, and corners with 8 Cu (Cu–S–Cu 98 to 152°) and 2 Zr. Through its 6 S, Zr shares edges with 5 Cu and 2 Zr, and corners with 8 Cu.", "The CuS in the mixture lies 8 meV per atom below a measured form, which is in space group P6_3/mmc (COD 9009723).", "The relaxed crystal is itself among the listed phases, one from Alexandria.", "No lower state came from starting with parallel or opposed spins."]}, "run_times": {"relaxation_and_ground_state": ["The learned potential PET-MAD, first guess at the structure, which DFT may not use (8 atoms): 12 s on 4 vCPUs (AMD EPYC).", "r²SCAN single point, 13 runs: from 12 s (8 atoms, 256 k-points, light settings) to 98 s (16 atoms, 126 k-points, spin-polarised, light settings) on 4 vCPUs, summing to 8.7 min.", "r²SCAN relaxation (8 atoms, 252 k-points, 6 steps): 26 s on 4 vCPUs (Intel Xeon 6975P-C).", "r²SCAN relaxation (8 atoms, 640 k-points, 4 steps): 9 s on 16 vCPUs (AMD EPYC).", "r²SCAN single point with band energies (8 atoms, 300 k-points, bands at 262 k-points): 30 s on 4 vCPUs (Intel Xeon Platinum 8488C).", "Together these used 42 vCPU-minutes."]}}